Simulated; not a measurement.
{"step": "Al(N(CH3)2)2* → Al(N(CH3)2)* + N(CH3)2*", "face": "RhAl(110)", "about": "Part of a network of reactions for the thermal atomic layer deposition of RhAl on itself. The slab was cut from the crystal at rev-vdW-DF2's lattice (a = 2.990 Å), and is 6.4 Å thick, with its lowest 50% of atoms held and Al and Rh outermost. In rev-vdW-DF2 it had the lowest surface energy of 8 endings of 5 low-index faces that aren't polar, each in its smallest cell, at chemical potentials midway between those of the film's equilibria with its two neighbouring solids. In rev-vdW-DF2's tests of this slab with Cl, CO and an adatom, a finer k-mesh than the energies' moved an energy of adsorption by up to 0.04 eV (2.3%), a wider cell (where the site was the same) by 0.009 eV (0.5%), and more held layers by 0.06 eV (3.7%), where the percentages are of those energies' mean size.", "method": "Plane-wave PAW DFT in our DFT code. rev-vdW-DF2 made the structures and vibrations, from starts that learned potentials proposed, and r²SCAN+rVV10, optB88-vdW and RPBE are single points on those structures. optB88-vdW is close kin to rev-vdW-DF2, so their agreement shows little, and RPBE has no dispersion, so it binds large fragments too weakly. A star marks what is adsorbed. Each fragment is alone in its cell on a clean face, where a film that grows is crowded and rough. Energies are electronic, with no zero-point energy unless they say so. The slab is Al32Rh32, with its lowest 32 atoms held, in a cell of 1.01 nm² by 25 Å, with a dipole correction. Its k-mesh is 2×2 shifted for structures and 3×3 for energies, which are extrapolated from a Gaussian smearing of 0.2 eV. Each energy had a search for lower electronic states. rev-vdW-DF2's also tested for a magnet, and the other methods have spin only where it found one. Wavenumbers are with the slab held still, so by the reduced mass the stretch of a bond to one of its atoms is too low, by up to about half where that atom is much the lighter. Reactants and products are each at their lowest found, and apart, from runs that aren't among those timed here. Atoms count as bonded within 1.22 times the sum of their covalent radii plus 0.1 Å, and hollows of different stacking aren't told apart.", "search": "The learned potential PET-MAD began 18 scans and 40 guesses with the bonds half made, and refined the lowest, which it also tried at 24 other places. Another learned potential climbed from 32 copies of the lowest tops. DFT tried 1 of the lowest paths, and a lower one may exist. Moves between sites and conformers are taken to be faster than the step. One calculator jumped between all these structures, which is the likely cause of any warning on its trajectory's energy.", "known_errors": ["Against 15 barriers of small molecules on Ru, Rh, Ir and NiAl, derived from measurements (three are those of functionals that match molecular beams, one of them RPBE), the mean absolute error was 0.41 eV (46% of the mean size) in rev-vdW-DF2, 0.50 (55%) in r²SCAN+rVV10, 0.35 (39%) in optB88-vdW and 0.16 (18%) in RPBE. On average rev-vdW-DF2 put the 7 from the gas 0.56 eV (77%) too low, the 5 splittings on the surface 0.29 eV (31%) too low and the 3 recombinations 0.28 eV (22%) too high. In rev-vdW-DF2, 29 differences between them of over 0.2 eV (0.87 on average) were 58% off, and 86% had the right sign. So rev-vdW-DF2 missed our pass mark (0.2 eV and 25%, with differences under 50% off and 85% right in sign). RPBE met it. Trends between faces are barely tested. No measured case had a halogen, a precursor or a large ligand, or was on Mo or a silicide.", "In all 26 whole reactions that were checked against tabulated enthalpies (of metal halides, carbonyls and RuO₄), all four methods put the way from the gaseous precursor to the film too far uphill, by a mean 1.6 to 1.9 eV a molecule (47% to 57% of the mean size). Their spread doesn't show this error, and how it's shared among the steps is unknown.", "A random 162 steps were searched again on PET-MAD alone, about three times as hard and from another seed. In rev-vdW-DF2 its top was over 0.1 eV lower (about 14% of a typical barrier) in 24, and that much higher in 11. Only 10 of the lower ones were converged saddles that lead to the products, and those were at most 0.5 eV lower.", "As a test of the program alone, VASP made r²SCAN+rVV10 single points on the same structures for 1099 steps of smaller fragments without spin. Its barriers differed from our DFT code's by a mean 0.004 eV (0.6% of their mean size), and by at most 0.03."], "outcome": "The top is a saddle that was converged on DFT's forces, with a negative curvature along its mode. DFT relaxations from its two sides gave the structures before and after it. Those could stop at 0.05 eV/Å, so either may be a shelf and no true minimum.", "top_above_the_reactants_eV": {"rev-vdW-DF2": 0.77, "r²SCAN+rVV10": 0.7, "optB88-vdW": 0.82, "RPBE": 0.62, "range": "0.20 eV, 27% of their mean size (0.12 eV without RPBE)"}, "reaction_energy_eV": {"rev-vdW-DF2": 0.41, "r²SCAN+rVV10": 0.31, "optB88-vdW": 0.51, "RPBE": 0.2, "range": "0.31 eV, 87% of their mean size (0.20 eV without RPBE)", "signs": "agree"}, "rates": {"about": "By transition-state theory, at kT/h over the highest in free energy of the top and the two sides, with no tunnelling, diffusion or count of equivalent paths. Where two fragments meet, a constant is per site, and is to be multiplied by both coverages. The adsorbate's atoms vibrate harmonically on a rigid slab, with imaginary modes and those under 50 cm⁻¹ raised to that, which understates the entropy of what is loosely bound.", "°C": [200, 300, 400], "forward": {"rev-vdW-DF2_zero_point_change_to_the_top_eV": -0.06, "rev-vdW-DF2_prefactor_over_the_top_at_300_°C_per_s": "5.4e+13", "log10_rate_constant_per_s": {"rev-vdW-DF2": [6.1, 7.5, 8.5], "r²SCAN+rVV10": [6.8, 8.1, 9.0], "optB88-vdW": [5.6, 7.0, 8.1], "RPBE": [7.7, 8.8, 9.6], "range": [2.1, 1.8, 1.5], "range_without_RPBE": [1.2, 1.1, 0.9]}}, "backward": {"rev-vdW-DF2_zero_point_change_to_the_top_eV": -0.02, "rev-vdW-DF2_prefactor_over_the_top_at_300_°C_per_s": "4.9e+12", "log10_rate_constant_per_s": {"rev-vdW-DF2": [9.0, 9.7, 10.2], "r²SCAN+rVV10": [8.7, 9.4, 9.9], "optB88-vdW": [9.5, 10.1, 10.5], "RPBE": [8.4, 9.2, 9.7], "range": [1.1, 0.9, 0.8], "range_without_RPBE": [0.8, 0.7, 0.6]}}}, "in_rev-vdW-DF2": {"apart": {"Al(N(CH3)2)2*": "Al to 2 Al and 2 Rh; N to 1 Al (×2)", "Al(N(CH3)2)*": "Al to 2 Al and 2 Rh", "N(CH3)2*": "N to 1 Al and 1 Rh"}, "along_the_path": {"before": {"eV_against_the_top_on_the_structures_mesh": -0.8, "parting_Al1–N6_Å": 1.91, "bonded": "Al to 2 Al and 2 Rh; N to 1 Al (×2)"}, "top": {"eV_against_the_top_on_the_structures_mesh": 0.0, "parting_Al1–N6_Å": 2.64, "bonded": "Al to 2 Al and 2 Rh; N to 1 Al"}, "after": {"eV_against_the_top_on_the_structures_mesh": -0.25, "parting_Al1–N6_Å": 3.42, "bonded": "Al to 2 Al and 2 Rh; N to 1 Al and 1 Rh"}}, "at_the_top": {"bonds_to_the_slab_Å": {"Al1–Rh(s)": [2.45, 2.48], "Al1–Al(s)": [2.7, 2.93], "N6–Al(s)": [1.95]}, "own_bonds_Å": {"C2–N6": 1.47, "N6–C7": 1.47, "Al1–N15": 1.79, "C11–N15": 1.45, "N15–C16": 1.45}, "bader_charge_e": 0.41, "bader_charges_e": {"Al1": 1.89, "C2": 0.31, "N6": -1.31, "C7": 0.3, "C11": 0.35, "N15": -1.42, "C16": 0.35}, "work_function_eV": {"clean": 5.05, "with_it": 4.27}, "d_band_centre_of_the_bonded_atoms_when_clean_eV": -1.61, "largest_move_of_a_slab_atom_Å": 0.15, "wavenumbers_cm-1": "158i 41 45 60 95 120 124 142 169 179 218 241 245 249 259 278 290 323 377 485 646 897 973 1012 1057 1059 1076 1096 1111 1121 1162 1192 1258 1372 1389 1396 1396 1418 1420 1420 1427 1430 1443 1448 1467 2821 2849 2855 2878 2883 2889 2896 2934 2941 2960 2971 2976", "structure_Å": "Al1 0.00 0.00 1.84; C2 2.96 -0.16 2.83; H3 2.43 -0.15 3.81; H4 4.03 -0.37 3.02; H5 2.88 0.84 2.39; N6 2.36 -1.18 1.96; C7 2.33 -2.45 2.70; H8 1.70 -2.36 3.60; H9 1.93 -3.27 2.07; H10 3.35 -2.75 3.03; C11 0.03 1.43 4.31; H12 0.70 1.22 5.17; H13 0.54 2.15 3.65; H14 -0.87 1.94 4.71; N15 -0.31 0.22 3.59; C16 -1.03 -0.75 4.40; H17 -0.42 -1.09 5.26; H18 -1.97 -0.32 4.80; H19 -1.29 -1.64 3.80; Al(s) 1.73 -1.16 0.12; Al(s) -1.85 1.31 -0.02; Rh(s) 0.76 1.27 -0.15; Rh(s) -0.92 -1.15 -0.12"}}, "run_times": ["a search for a fragment's poses with the learned potential PET-MAD (83 atoms): 657 s on 16 vCPUs (Intel Xeon).", "a search for a step's saddles with the learned potential PET-MAD (83 atoms): 998 s on 16 vCPUs (Intel Xeon).", "rev-vdW-DF2 search for a saddle and its ends in our DFT code, with the learned potential PET-MAD choosing the steps (83 atoms): 223 s on 16 vCPUs (AMD EPYC).", "rev-vdW-DF2 relaxation of a slab in our DFT code (64 atoms): 21 s on 16 vCPUs (AMD EPYC).", "rev-vdW-DF2 single point on a slab in our DFT code, with a search for lower electronic states, 3 runs (64 to 83 atoms): 12 to 226 s each on 16 vCPUs (AMD EPYC).", "r²SCAN+rVV10 single point on a slab in our DFT code, with a search for lower electronic states, 2 runs (64 to 83 atoms): 72 to 83 s each on 16 vCPUs (AMD EPYC).", "optB88-vdW single point on a slab in our DFT code, with a search for lower electronic states, 2 runs (64 to 83 atoms): 21 to 32 s each on 16 vCPUs (AMD EPYC).", "RPBE single point on a slab in our DFT code, with a search for lower electronic states, 2 runs (64 to 83 atoms): 18 to 37 s each on 16 vCPUs (AMD EPYC, Intel Xeon).", "searches for saddles and their ends with a learned potential, and not DFT (83 atoms): 8 s on one shared H100.", "rev-vdW-DF2 force constants of an adsorbate by finite differences in our DFT code, 4 runs (83 atoms): 275 to 422 s each on 16 vCPUs (AMD EPYC, Intel Xeon)."]}